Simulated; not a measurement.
{"formula": "Ag6Zn4Al", "space_group": "Cmcm", "property": "orbital make-up of the electronic states", "method": {"name": "r²SCAN, with Löwdin's projections of the states", "program": "our DFT code", "known_error": "In our tests on 61 crystals, our DFT code and VASP agreed within 0.05 eV on a centre and 1 point on a share nine times in ten, but another choice of orbitals often changes a share by 10 to 60% of itself, and typically moves a centre by 0.1 eV, or by 0.3 for an early metal's d and 0.7 for a metal's p."}, "notes": ["Our DFT code projects the states on free atoms' orbitals, made orthogonal by Löwdin's method, and our own script averages over energy, so counts and shares are approximate.", "A shell's centre is the mean energy of the middle 80% of its filled states, over all its element's atoms, and its marks are the means around their 10% and 90% points. Its count includes its share of the bonds, so a formally empty shell has one too.", "In our tests against measurement (in arXiv:1505.05245 and arXiv:2007.11150), r²SCAN put the d states of Zn and Cd 1.6 to 3.2 eV too high.", "Energies are from the Fermi level, and states are counted down to −12 eV, or −17 for Zn 3d and Al 3p. A shell may have gaps between its marks, so its centre is a mean and needn't be a level. Weight in a distant band can pull a mark far out, and the centre too.", "Densities of states are of both spins, and are converged to about 5%, except beside narrow peaks and in dips. Those at the Fermi level are averaged over about 0.1 eV, so beside a steep edge they take in its tail."], "caution": "Some of these results are doubtful; see the notes after them.", "values": {"filled_shells": {"Ag 4d": {"electrons_per_atom": 9.8, "centre_eV": -5.45, "lower_mark_eV": -6.9, "upper_mark_eV": -4.4}, "Zn 3d": {"electrons_per_atom": 10.0, "centre_eV": -7.86, "lower_mark_eV": -8.2, "upper_mark_eV": -7.0}, "Al 3p": {"electrons_per_atom": 2.8, "centre_eV": -3.42, "lower_mark_eV": -7.1, "upper_mark_eV": -0.6}}, "states_at_the_fermi_level_per_eV_per_atom": 0.22, "mean_states_per_eV_per_atom_in_ranges_from_the_fermi_level": {"−1.5 to 0 eV": 0.28, "−0.3 to 0 eV": 0.24, "0 to 0.3 eV": 0.21, "0 to 1.5 eV": 0.23}, "shares_at_the_fermi_level_percent": {"Al 3p": 16, "Ag 4d": 9, "Zn 3d": 1, "the rest": 74}, "states_at_the_fermi_level_per_eV_per_atom_of_its_element": {"Ag 4d": 0.034, "Zn 3d": 0.004, "Al 3p": 0.39}}, "structure": {"cell": {"a": 4.237, "b": 8.149, "c": 20.512}, "sites": [["Ag", "4a", 0, 0, 0], ["Ag", "4c", 0, -0.0795, 0.25], ["Ag", "8f", 0, 0.3729, 0.5917], ["Ag", "8f", 0, 0.2522, 0.1791], ["Zn", "8f", 0, -0.0602, 0.1247], ["Zn", "8f", 0, 0.313, 0.0445], ["Al", "4c", 0, 0.5978, 0.25]], "relaxed_in": "r²SCAN", "starting_structure": "a calculated one from the Alexandria database"}, "ground_state": {"method": "r²SCAN", "program": "our DFT code", "energy_above_hull_meV_per_atom": 66, "magnetic_order": "none"}, "notes_on_the_results": {"notes": ["Within 1.5 eV of the Fermi level the density of states, per eV and atom and averaged over about 0.1 eV, is highest (0.32) at −1.15 eV. Within 1.5 eV of the Fermi level it is lowest (0.21) at +0.20 eV.", "The rest of the states lies in shells that aren't named, such as most elements' outer s, or in no orbital, as between the atoms. At the Fermi level it is so large that the named shells are a poor description. Most metals' empty p shells aren't projected on, so their neighbours' counts and shares take in part of that weight.", "The remaining notes are on the crystal's structure and ground state.", "The crystal's relaxation moved far from the starting structure."]}, "run_times": {"this_property": ["Our DFT code, r²SCAN single point with density of states (22 atoms, 300 k-points, 1,296-point k-mesh for the density of states): 3.7 min on 16 vCPUs (Intel Xeon)."]}}